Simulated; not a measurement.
{"formula": "CuInSnSe4", "space_group": "I-4", "property": "effective masses", "method": {"name": "r²SCAN+rVV10 without spin–orbit coupling or phonons, as the bare bands' conductivity masses, averaged over each edge's carriers at 300 K", "program": "The DFT code and BoltzTraP2 26.3.1"}, "notes": ["A carrier's mass is the harmonic mean over directions.", "The distance to the next band is the least at one k-point, among the states within 0.1 eV of the edge.", "Spin–orbit coupling on its heavy atoms can change the masses markedly.", "Spin–orbit coupling splits a degenerate valence top, and can make the holes' density-of-states mass lighter.", "The remaining notes are on the crystal's structure and ground state.", "r²SCAN+rVV10 puts Cu's and Ag's filled d levels too high, so such a compound's gap is typically 0.6 to 1.1 eV too narrow, and can close."], "caution": "Some of these results are doubtful; see the notes after them.", "values": {"electron_mass_mₑ": 0.13, "electron_masses_by_direction_mₑ": {"in the ab plane": 0.11, "along c": 0.18}, "electron_density_of_states_mass_mₑ": 0.12, "effective_density_of_conduction_states_at_300_K_per_cm3": 1e+18, "conduction_bottom_at": "Γ", "distance_to_the_next_conduction_band_eV": 1.31, "hole_mass_mₑ": 0.76, "hole_masses_by_direction_mₑ": {"in the ab plane": 0.69, "along c": 0.97}, "hole_density_of_states_mass_mₑ": 1.8, "effective_density_of_valence_states_at_300_K_per_cm3": 6e+19, "valence_top_at": "Γ", "distance_to_the_next_valence_band_eV": 0.0}, "structure": {"cell": {"a": 5.715, "c": 11.284}, "sites": [["Cu", "2a", 0, 0, 0], ["In", "2b", 0, 0, 0.5], ["Sn", "2c", 0, 0.5, 0.25], ["Se", "8g", 0.2154, 0.2548, 0.8693]], "relaxed_in": "r²SCAN+rVV10", "starting_structure": "a calculated one from the Materials Project"}, "ground_state": {"method": "r²SCAN+rVV10", "program": "dft", "energy_above_hull_meV_per_atom": 14, "magnetic_order": "none"}, "notes_on_the_results": {"notes": ["Two bands meet at the valence top.", "The gap of these bands, 0.61 eV, is well under HSE06's with spin–orbit coupling, 1.16, so a light band's mass is probably too light."], "on_the_method": {"known_error": "These bands' gap is far from HSE06's, which our tests don't cover, and a light band's mass can then be off by a factor of two or more."}}, "run_times": {"this_property": ["r²SCAN+rVV10 single point with band energies (7 atoms, 128 k-points, bands at 48 k-points): 18 s on 4 vCPUs (AMD EPYC).", "r²SCAN+rVV10 single point with band energies, 5 runs (7 atoms, 128 k-points): from 13 s to 19 s (both of those: bands at 320 k-points) on 16 vCPUs (AMD EPYC), summing to 84 s.", "BoltzTraP2, band interpolation and Boltzmann transport (7 atoms, 4 bands, 835 irreducible k-points): 26 s on 4 vCPUs (AMD EPYC).", "Together these used 25 vCPU-minutes."]}}